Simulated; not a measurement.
{"formula": "Ba2PdCu3Ge4", "space_group": "P-4m2", "property": "orbital make-up of the electronic states", "method": {"name": "r²SCAN, with Löwdin's projections of the states", "program": "our DFT code", "known_error": "In our tests on 61 crystals, our DFT code and VASP agreed within 0.05 eV on a centre and 1 point on a share nine times in ten, but another choice of orbitals often changes a share by 10 to 60% of itself, and typically moves a centre by 0.1 eV, or by 0.3 for an early metal's d and 0.7 for a metal's p."}, "notes": ["Our DFT code projects the states on free atoms' orbitals, made orthogonal by Löwdin's method, and our own script averages over energy, so counts and shares are approximate.", "A shell's centre is the mean energy of the middle 80% of its filled states, over all its element's atoms, and its marks are the means around their 10% and 90% points. Its count includes its share of the bonds, so a formally empty shell has one too.", "Energies are from the Fermi level, and states are counted down to −12 eV, or −17 for Ba 5p, Ge 4s and Ge 4p. A shell may have gaps between its marks, so its centre is a mean and needn't be a level. Weight in a distant band can pull a mark far out, and the centre too.", "Densities of states are of both spins, and are converged to about 5%, except beside narrow peaks and in dips. Those at the Fermi level are averaged over about 0.1 eV, so beside a steep edge they take in its tail.", "The rest of the states lies in shells that aren't named, such as most elements' outer s, or in no orbital, as between the atoms. Most metals' empty p shells aren't projected on, so their neighbours' counts and shares take in part of that weight.", "The empty d shell of Ba is projected on for the shares, and not for the counts.", "The d shell of Ba is wide enough to take in part of the neighbours' states, so its weight at the Fermi level can be too high.", "These states are calculated without spin–orbit coupling, which would split Ba 5p."], "values": {"filled_shells": {"Ba 5p": {"electrons_per_atom": 6.0, "centre_eV": -13.17, "lower_mark_eV": -13.4, "upper_mark_eV": -11.6}, "Pd 4d": {"electrons_per_atom": 9.3, "centre_eV": -3.41, "lower_mark_eV": -4.7, "upper_mark_eV": -1.8}, "Cu 3d": {"electrons_per_atom": 9.7, "centre_eV": -3.13, "lower_mark_eV": -3.9, "upper_mark_eV": -2.3}, "Ge 4s": {"electrons_per_atom": 1.6, "centre_eV": -8.27, "lower_mark_eV": -10.1, "upper_mark_eV": -2.9}, "Ge 4p": {"electrons_per_atom": 3.3, "centre_eV": -2.59, "lower_mark_eV": -6.0, "upper_mark_eV": -0.4}}, "states_at_the_fermi_level_per_eV_per_atom": 0.48, "mean_states_per_eV_per_atom_in_ranges_from_the_fermi_level": {"−1.5 to 0 eV": 0.55, "−0.3 to 0 eV": 0.55, "0 to 0.3 eV": 0.46, "0 to 1.5 eV": 0.36}, "shares_at_the_fermi_level_percent": {"Ge 4p": 49, "Ba 5d": 22, "Cu 3d": 10, "Pd 4d": 7, "Ge 4s": 5, "the rest": 8}, "states_at_the_fermi_level_per_eV_per_atom_of_its_element": {"Ba 5d": 0.53, "Pd 4d": 0.35, "Cu 3d": 0.15, "Ge 4s": 0.055, "Ge 4p": 0.59}}, "structure": {"cell": {"a": 4.424, "c": 10.431}, "sites": [["Ba", "2g", 0, 0.5, 0.2511], ["Pd", "1a", 0, 0, 0], ["Cu", "1b", 0.5, 0.5, 0], ["Cu", "2g", 0, 0.5, 0.6185], ["Ge", "1c", 0.5, 0.5, 0.5], ["Ge", "1d", 0, 0, 0.5], ["Ge", "2g", 0, 0.5, 0.8831]], "relaxed_in": "r²SCAN", "starting_structure": "a calculated one from the Alexandria database"}, "ground_state": {"method": "r²SCAN", "program": "our DFT code", "energy_above_hull_meV_per_atom": 76, "magnetic_order": "none"}, "notes_on_the_results": {"notes": ["Within 1.5 eV of the Fermi level the density of states, per eV and atom and averaged over about 0.1 eV, is highest (0.77) at −1.30 eV. Within 1.5 eV of the Fermi level it is lowest (0.24) at +0.95 eV."]}, "run_times": {"this_property": ["Our DFT code, r²SCAN single point with density of states, 2 runs (10 atoms, 256 k-points, 1,575-point k-mesh for the density of states): 47 to 48 s each on 16 vCPUs (AMD EPYC).", "Of these, the runs added for the analysis of the shells (methods run: r²SCAN) used 13 vCPU-minutes.", "Of these, the runs added for the analysis of the Fermi level (methods run: r²SCAN) used 13 vCPU-minutes.", "A calculation may also rest on runs that weren't added for it."]}}